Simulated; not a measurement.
{"formula": "NiIr3Si2", "space_group": "Pmc2_1", "property": "magnetic ground state among collinear orders", "method": {"name": "r²SCAN", "program": "dft", "known_error": "On metals of V to Ni other than oxides and halides in our tests, it told rightly whether a magnet has a net moment or is an antiferromagnet in 82 of 96, made strong magnets' net moments 14% too large on average, and gave moments to 13 of 22 that have no magnetic order. Its competing phases and elements may have used any of our builds. Put on one zero, their energies agreed within 0.13 meV per atom in nine of ten, but about one magnetic run in fifty ended in another state."}, "notes": ["The moments are spins alone, and a site's is that within a sphere whose radius is about 0.4 of its atom's shortest bond.", "The values with spin–orbit coupling rest on a further run, with no atom moved and the spins started along c. All the others leave it out.", "Plain r²SCAN's moments in the antiferromagnetic metals that we tested were about right where the measured ones are large, but 1 to 2 μB too high where those are about 2 μB or less. Plain r²SCAN also gives moments, small or large, to many metals that have no magnetic order."], "caution": "Some of these results are doubtful; see the notes after them.", "values": {"magnetic_order": "antiferromagnetic", "kind_of_order_is_decided_in_this_method": false, "net_moment_μB_per_formula_unit": 0.0, "site_moments_μB": {"Ni": [0.25, -0.25]}, "with_spin_orbit": {"sizes_of_spin_moments_μB": {"Ni": 0.16}}, "without_it_on_the_same_k_points": {"sizes_of_spin_moments_μB": {"Ni": 0.25}}, "list_of_orders": [{"order": "the ground state's order (spins opposed in all of the Ni–Ni pairs at 2.74 Å and none at 7.30 Å)", "energy_meV_per_magnetic_atom": -3.6}, {"order": "no moments", "energy_meV_per_magnetic_atom": 0}]}, "structure": {"cell": {"a": 3.917, "b": 7.467, "c": 5.309}, "sites": [["Ni", "2a", 0, 0.0446, 0], ["Ir", "2a", 0, 0.3128, 0.3708], ["Ir", "2b", 0.5, 0.169, 0.7002], ["Ir", "2b", 0.5, 0.4466, 0.0556], ["Si", "2a", 0, 0.3482, 0.822], ["Si", "2b", 0.5, 0.1434, 0.2472]], "relaxed_in": "r²SCAN", "starting_structure": "a calculated one from the Alexandria database"}, "ground_state": {"method": "r²SCAN", "program": "dft", "energy_above_hull_meV_per_atom": 74}, "notes_on_the_results": {"notes": ["By their coarse meshes of k-points, the list's energies can be several meV off.", "Another structure of this formula, one from OQMD in space group P-4m2, lies 40 meV per atom below the crystal.", "The magnetic order is undecided, since the lowest states are too close to rank with confidence. The values are for one of them. Spins are opposed in all of the Ni–Ni pairs at 2.74 Å and in none at 3.92 Å. The spins form alternating (012) layers, 2.5 Å apart. Only some starts reach its moments, and DFT often gives such a metal moments that the real one lacks, so this one's may not be real.", "This is the lowest state found from 14 collinear starts. The list's distances and energies, per Ni, are from rougher runs with fewer k-points, on the structure relaxed from parallel spins. With the full k-points, and relaxed only where that promised a gain, this state lies 3.0 meV per Ni below the state without moments. Relaxing this order promised next to no gain, so its structure is the one to which the parallel start relaxed."]}}